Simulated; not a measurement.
{"material": "amorphous Al₇₆Ti₂₄ oxide", "nominal_atomic_percent": {"Al": 29.01, "O": 61.83, "Ti": 9.16}, "how_its_cells_were_made": "The learned potential PET-MAD-S 1.6 cooled 6 melts of about 99 atoms (starting temperature 3200 to 3300 K) at 70 to 74 K/ps, with its pressure corrected to DFT's, to 45% of their starting temperature, and then to 300 K in a few ps. VASP, in r²SCAN+rVV10 without spin, then relaxed each glass's atoms and volume at 0 K. Springs kept the hot anions from pairing. So fast a quench leaves more disorder than a real glass has, and the composition may really crystallise or unmix.", "cell": "Number 3 of 6. One cell's values scatter about the glass's.", "atoms_in_the_cell": {"Al": 28, "O": 60, "Ti": 9}, "structure": {"method": "A learned potential's quench, last relaxed in r²SCAN+rVV10 by our DFT code.", "cubic_cell_side_angstrom": 10.08, "positions_angstrom": {"Al": [[0.19, 6.24, 2.19], [2.51, 2.84, 8.42], [9.82, 2.47, 6.98], [9.29, 0.03, 5.41], [0.47, 0.26, 8.56], [3.52, 0.1, 0.11], [6.54, 3.56, 7.66], [4.02, 7.42, 1.61], [8.62, 1.4, 2.57], [9.65, 7.28, 9.73], [7.57, 0.9, 7.82], [2.32, 9.74, 6.18], [3.88, 2.42, 5.79], [6.61, 3.82, 2.29], [6.03, 4.77, 5.18], [1.37, 4.3, 6.03], [1.33, 1.72, 4.17], [7.03, 2.13, 5.09], [5.15, 2.55, 9.63], [1.0, 4.92, 9.96], [7.55, 5.78, 9.87], [5.42, 7.39, 5.05], [5.7, 9.78, 2.7], [8.64, 2.93, 10.07], [7.06, 6.91, 2.27], [4.21, 5.44, 9.31], [8.68, 5.24, 7.31], [5.31, 9.85, 5.85]], "O": [[1.0, 0.24, 5.16], [6.74, 0.64, 6.19], [2.87, 8.14, 5.73], [5.61, 8.26, 6.63], [6.97, 5.05, 6.72], [8.52, 6.59, 8.47], [1.13, 1.82, 8.0], [9.62, 0.35, 1.51], [2.76, 2.96, 1.79], [8.78, 8.5, 5.27], [7.27, 0.14, 1.93], [3.76, 6.83, 8.27], [9.44, 5.61, 0.48], [0.59, 2.8, 5.44], [2.21, 4.76, 4.29], [8.68, 6.41, 2.82], [1.48, 5.18, 1.66], [3.09, 2.14, 4.25], [2.94, 8.64, 0.97], [2.55, 4.39, 9.26], [0.34, 3.18, 0.19], [1.78, 0.48, 2.7], [2.83, 3.39, 6.76], [5.52, 3.08, 5.96], [8.45, 1.17, 4.32], [1.13, 6.61, 9.05], [1.67, 9.2, 7.73], [5.63, 8.03, 1.99], [3.82, 0.65, 6.26], [0.09, 4.17, 7.56], [6.82, 6.71, 4.2], [3.97, 5.78, 0.96], [9.74, 9.03, 9.43], [4.75, 4.03, 3.12], [5.51, 2.8, 1.22], [5.22, 9.02, 4.29], [4.55, 9.26, 9.11], [7.07, 3.74, 4.07], [3.35, 6.77, 3.12], [4.42, 0.52, 1.67], [6.8, 5.36, 1.43], [0.23, 2.38, 2.88], [8.01, 2.67, 6.75], [8.03, 2.83, 1.65], [1.66, 0.53, 0.09], [7.92, 7.75, 0.7], [0.44, 7.73, 1.34], [1.76, 6.0, 6.43], [5.08, 4.05, 8.7], [7.78, 4.12, 9.06], [0.72, 6.97, 3.89], [9.34, 5.59, 5.7], [4.64, 5.87, 5.3], [5.71, 1.4, 3.75], [3.63, 1.76, 9.32], [6.29, 1.93, 8.5], [7.15, 9.41, 8.77], [8.68, 1.31, 9.34], [5.93, 6.5, 9.33], [9.3, 0.55, 7.1]], "Ti": [[2.17, 7.28, 7.7], [4.35, 2.14, 2.7], [8.15, 9.58, 0.33], [5.73, 8.13, 8.49], [2.34, 6.65, 4.7], [8.85, 6.87, 4.61], [1.2, 9.35, 1.47], [1.24, 2.07, 1.4], [3.12, 4.86, 2.58]]}}, "density": {"method": "The volume that VASP's r²SCAN+rVV10 gave after the learned potential's quench.", "known_error": "It was 4% from the measured density (root mean square) in 45 oxide glasses and dense films.", "g_per_cm3": 3.48}, "thermal_conductivity": {"method": "Calculated by the harmonic theory of Allen and Feldman, in r²SCAN+rVV10 without spin, by our plane-wave PAW DFT code. That relaxed the cell's atoms again at its volume, to 0.003 eV/Å, and found its force constants by perturbation theory, at 500 eV and Γ. They were interpolated to 4×4×4 wavevectors, with the long-ranged forces of the Born charges. A mode's diffusivity sums its couplings to the others by the heat flux, and we gave that sum's delta function a Gaussian's standard deviation of 1.5 meV, which is four spacings of the lower half of the modes. The modes have Bose–Einstein statistics, and the structure is frozen at every temperature. Anharmonicity, the long free paths of sound waves, any electrons' heat and a film's interfaces are left out.", "known_error": "It usually reads low, and it failed its check on films. For about 55 bulk oxide glasses at room temperature, it gave a median 0.8 of the measured value, and 0.65 to 1.1 for eight in ten. About a quarter of those were measured as diffusivities, which we multiplied by our own heat capacities. For 19 oxide and nitride films the median was 0.8 too, but that range was 0.5 to 1.6, and it predicted the changes between one laboratory's films no better than assuming none. In–Zn and In–Ga–Zn oxides read 0.45 to 0.75, and no oxide of Hf or Zr could be checked. Other temperatures are nearly unchecked, and the cold values can be much lower still, as Si₃N₄'s was at 100 K.", "at_300_k_w_per_m_k": 1.47, "along_x_y_and_z_at_300_k_w_per_m_k": [1.43, 1.54, 1.43], "by_temperature_w_per_m_k": {"100 K": 0.544, "150 K": 0.878, "200 K": 1.14, "250 K": 1.33, "300 K": 1.47, "400 K": 1.65, "500 K": 1.75, "600 K": 1.81}}, "dielectric_response": {"method": "Perturbation theory in r²SCAN+rVV10 by our DFT code, on a shifted 2×2×2 mesh, with the ions' part from the harmonic modes at Γ. One soft mode can dominate that part in a cell.", "known_error": "These weren't themselves checked against measurements. In 356 oxide cells both constants were a median 2% above those of a method in VASP, whose static constant erred by about 25% against measured oxides. That one was 1.6 to 1.8 times too high for five of nine films with much La or Zr, and only 0.4 to 0.6 of the four highest measured constants, those of Nb₂O₅, SrTa₂O₆, LaLuO₃ and a bismuth borate.", "electronic_dielectric_constant": 3.5, "static_dielectric_constant": 13.5, "mean_born_charges_e": {"Al": 3.02, "O": -2.05, "Ti": 4.28}}, "run_times": ["r²SCAN+rVV10 relaxation, perturbation theory with a field and Allen–Feldman sums in our DFT code (97 atoms): 320 s on 16 vCPUs (AMD EPYC)."]}